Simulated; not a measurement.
{"formula": "Ba2ScF8", "space_group": "C2/m", "property": "magnetic ground state among collinear orders", "method": {"name": "r²SCAN", "program": "dft", "known_error": "On insulators without a U in our tests, it told rightly whether a magnet has a net moment or is an antiferromagnet in 124 of 135, missed measured ordered moments by 0.4 μB on average, and gave an order to 9 of 22 that really have none. Its competing phases and elements may have used any of our builds. Put on one zero, their energies agreed within 0.13 meV per atom in nine of ten, but about one magnetic run in fifty ended in another state."}, "notes": ["The moments are spins alone, and a site's is that within a sphere whose radius is about 0.4 of its atom's shortest bond.", "A label such as F4 counts that element's sites, in the structure's order.", "Where the moments lie on non-metals, the gap in r²SCAN can be far narrower than a hybrid functional's."], "caution": "Some of these results are doubtful; see the notes after them.", "structure": {"cell": {"a": 15.322, "b": 4.324, "c": 5.323, "beta": 109.93}, "sites": [["Ba", "4i", 0.3272, 0, 0.317], ["Sc", "2a", 0, 0, 0], ["F", "4i", 0.0843, 0, 0.3795], ["F", "4i", 0.1173, 0, 0.9175], ["F", "4i", 0.2773, 0, 0.7526], ["F", "4i", 0.4963, 0, 0.1748]], "relaxed_in": "r²SCAN", "starting_structure": "a calculated one from the Alexandria database"}, "values": {"magnetic_order": "ferromagnetic", "kind_of_order_is_decided_in_this_method": false, "net_moment_μB_per_formula_unit": 1.0, "magnetisation_T": 0.07, "site_moments_μB": {"F4": 0.46}, "list_of_orders": [{"order": "spins opposed in all of the F4–F4 pairs at 3.43 Å, none at 4.32 Å and all at 7.45 Å", "energy_meV_per_magnetic_atom": -0.3}, {"order": "spins opposed in all of the F4–F4 pairs at 3.43 Å, none at 4.32 Å and none at 7.45 Å", "energy_meV_per_magnetic_atom": -0.3}, {"order": "spins opposed in all of the F4–F4 pairs at 3.43 Å, all at 4.32 Å and half at 7.45 Å", "energy_meV_per_magnetic_atom": -0.3}, {"order": "parallel spins", "energy_meV_per_magnetic_atom": 0}]}, "ground_state": {"method": "r²SCAN", "program": "dft", "energy_above_hull_meV_per_atom": 111}, "notes_on_the_results": {"notes": ["By their coarse meshes of k-points, the list's energies can be several meV off.", "The lowest orders that were compared lie within 1 meV per magnetic atom of each other, so in this method the crystal would order only below about 10 K, if at all, unless other pairs of spins couple more strongly.", "The magnetic order is undecided, since the lowest states are too close to rank with confidence. One of them has opposed spins and no net moment, and the values are for another.", "No state is clearly lower than this one, of those found from 18 collinear starts. The list's distances and energies, per magnetic atom, are from rougher runs with fewer k-points, on the structure relaxed from parallel spins. With the full k-points, and relaxed only where that promised a gain, the best other state lies 0.3 meV per magnetic atom lower. That is so slight that parallel spins are shown by convention. The gap depends on the order: in r²SCAN and on the same k-points, another state, with opposed spins and no net moment, has a gap that is 0.15 eV wider. The list leaves out further states, from 0.0 up. The atoms that count as magnetic here are 1/4 of the F."]}}